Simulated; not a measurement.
{"formula": "Cu(H3PO4)2(H2PO4)2", "space_group": "P-1", "property": "Bader charges", "method": {"name": "r²SCAN+U+rVV10 (U = 3 eV on Cu), with Bader's analysis of the density", "program": "our DFT code", "known_error": "In our tests on over 100 crystals, our DFT code's and VASP's mean charges of an element differed by 0.01 e in the median, and by about 0.3 e at most, in perchlorates, where our DFT code's match a calculation with all the electrons."}, "notes": ["Sites are numbered by element in the order of the structure's list, and are given only where an element's atoms differ by 0.05 e or more.", "A Bader charge is not an oxidation state: in a salt it's usually smaller, and in an alloy it also counts how the atoms share the space.", "Our own script averages the atoms' charges, and gives any maximum of the density on a bond between two like atoms of a non-metal or metalloid to those atoms.", "The remaining notes are on the crystal's structure and ground state.", "In our tests on ten oxides and oxychlorides of divalent Cu, the gap in r²SCAN with a U missed measured ones by 0.4 eV on average, and was from 1.0 too narrow to 0.4 too wide.", "r²SCAN+U+rVV10 can choose the wrong magnetic order, or give one to a crystal that really has none."], "structure": {"cell": {"a": 5.186, "b": 7.354, "c": 7.888, "alpha": 106.53, "beta": 97.56, "gamma": 93.5}, "sites": [["Cu", "1a", 0, 0, 0], ["H", "2i", 0.0046, 0.4147, 0.2166], ["H", "2i", 0.0949, 0.1072, 0.433], ["H", "2i", 0.328, 0.2825, 0.9272], ["H", "2i", 0.407, 0.9659, 0.2967], ["H", "2i", 0.4274, 0.4628, 0.3437], ["P", "2i", 0.0421, 0.2812, 0.7006], ["P", "2i", 0.4239, 0.8023, 0.7893], ["O", "2i", 0.116, 0.5408, 0.2656], ["O", "2i", 0.1039, 0.2419, 0.5061], ["O", "2i", 0.1077, 0.889, 0.2748], ["O", "2i", 0.1673, 0.7904, 0.862], ["O", "2i", 0.3041, 0.3476, 0.8318], ["O", "2i", 0.333, 0.1655, 0.0703], ["O", "2i", 0.4196, 0.9613, 0.6941], ["O", "2i", 0.4208, 0.608, 0.643]], "relaxed_in": "r²SCAN+U+rVV10 (U = 3 eV on Cu)", "starting_structure": "a guess, made by putting other elements into another crystal's structure, and relaxing or resizing it with learned potentials"}, "values": {"mean_charges_e": {"Cu": 1.36, "H": 0.67, "P": 3.89, "O": -1.48}, "charges_of_unlike_sites_e": {"O1": -1.46, "O2": -1.45, "O3": -1.53, "O4": -1.48, "O5": -1.47, "O6": -1.5, "O7": -1.47, "O8": -1.45}, "mean_basin_volumes_Å3": {"Cu": 9.5, "H": 1.4, "P": 2.8, "O": 15.6}}, "ground_state": {"method": "r²SCAN+U+rVV10", "program": "our DFT code", "energy_above_hull_meV_per_atom": 0, "magnetic_order": "antiferromagnetic"}, "run_times": {"this_property": ["Our DFT code, r²SCAN+U+rVV10 single point with Bader charges (62 atoms, 72 k-points, spin-polarised): 5.9 min on 16 vCPUs (Intel Xeon)."]}}